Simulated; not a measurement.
{"formula": "MgCO3", "space_group": "R-3c", "property": "orbital make-up of the electronic states", "method": {"name": "r²SCAN, with Löwdin's projections of the states", "program": "our DFT code", "known_error": "In our tests on 61 crystals, our DFT code and VASP agreed within 0.05 eV on a centre and 1 point on a share nine times in ten, but another choice of orbitals often changes a share by 10 to 60% of itself, and typically moves a centre by 0.1 eV, or by 0.3 for an early metal's d and 0.7 for a metal's p."}, "notes": ["Our DFT code projects the states on free atoms' orbitals, made orthogonal by Löwdin's method, and our own script averages over energy, so counts and shares are approximate.", "A shell's centre is the mean energy of the middle 80% of its filled states, over all its element's atoms, and its marks are the means around their 10% and 90% points. Its count includes its share of the bonds, so a formally empty shell has one too.", "What a shell has below the lowest energy that is counted, as in the 2s bands of N, O and F, is left out, so its count can be short.", "Energies are from the valence-band top, and states are counted down to −12 eV. A shell may have gaps between its marks, so its centre is a mean and needn't be a level. Weight in a distant band can pull a mark far out, and the centre too.", "The shares of the highest filled and the lowest empty state are means over any states that are degenerate with them. Those within 0.3 eV can differ, since a flatter band nearby can outweigh that state.", "The rest of the states lies in shells that aren't named, such as most elements' outer s, or in no orbital, as between the atoms. Most metals' empty p shells aren't projected on, so their neighbours' counts and shares take in part of that weight.", "The remaining notes are on the crystal's structure and ground state.", "The gap in r²SCAN is typically 20 to 30% too narrow, by our tests."], "caution": "The crystal's structure or ground state is in some doubt; see the notes after the results.", "values": {"filled_shells": {"C 2p": {"electrons_per_atom": 1.4, "centre_eV": -5.98, "lower_mark_eV": -6.7, "upper_mark_eV": -4.7}, "O 2p": {"electrons_per_atom": 4.9, "centre_eV": -3.12, "lower_mark_eV": -7.1, "upper_mark_eV": -0.5}}, "shares_within_0.3_eV_of_the_valence_band_top_percent": {"O 2p": 98, "C 2p": 1, "the rest": 1}, "shares_within_0.3_eV_of_the_conduction_band_bottom_percent": {"C 2p": 53, "O 2p": 31, "the rest": 16}, "shares_of_the_highest_filled_state_percent": {"O 2p": 99, "C 2p": 1, "the rest": 1}, "shares_of_the_lowest_empty_state_percent": {"C 2p": 51, "O 2p": 27, "the rest": 22}}, "structure": {"cell": {"a": 4.636, "c": 14.949}, "sites": [["Mg", "6b", 0, 0, 0], ["C", "6a", 0, 0, 0.25], ["O", "18e", 0.277, 0, 0.25]], "relaxed_in": "r²SCAN", "starting_structure": "a measured one from the Crystallography Open Database"}, "ground_state": {"method": "r²SCAN", "program": "our DFT code", "energy_above_hull_meV_per_atom": 0, "magnetic_order": "none"}, "notes_on_the_results": {"notes": ["The remaining notes are on the crystal's structure and ground state.", "Learned potentials relaxed some other structures of this formula and put them higher, and DFT didn't calculate them, so one may still be lower."]}, "run_times": {"this_property": ["Our DFT code, r²SCAN single point with density of states (10 atoms, 7×7×7 k-mesh, 14×14×14 k-mesh for the density of states): 4 s on 16 vCPUs (AMD EPYC)."]}}